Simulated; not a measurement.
{"material": "amorphous B₃₉N₂₂H₂₁Si₁₈ at 2.018 g/cm³", "family": "covalent amorphous films", "design": {"base": "B", "second": "Si", "second_percent": 18, "third": "N", "third_percent": 22, "fourth": "H", "fourth_percent": 21, "packing": 79}, "nominal_atomic_percent": {"B": 39.0, "H": 21.0, "N": 22.0, "Si": 18.0}, "method": "One cell of this glass, which learned potentials quenched from the melt and DFT then relaxed. One cell's values scatter about the glass's. Springs hindered gas molecules from forming while it was hot, and where there is Si they also hinder any O from bonding to C or H. The density is an input. So fast a quench leaves far more dangling bonds than a real film has, and the composition may really crystallise or unmix. VASP then calculated the cells in r²SCAN+rVV10 at one k-point, without spin. A cell counts as relaxed if no force is over 0.15 eV/Å. A learned potential proposes how the ions follow a strain or a field, and directions in which it slides are pinned. That can leave one cell's modulus a fifth too high. The moduli are Voigt's averages, an upper bound. Neighbours are counted within 0.4 Å of the sum of their covalent radii but not across four-membered rings, and their means are over the atoms other than hydrogen. The mean bond length averages each kind of bond's median, and leaves out bonds to hydrogen. The formation energy is from the elements' crystals and molecules, whose runs had their own cutoff and k-meshes, with no correction. The electrons' responses are plain r²SCAN's. The spectrum is of independent electrons on a finer mesh, with the empty bands raised by HSE06's shift. The index is at 633 nm, from ε∞ in a finite field, with that spectrum's dispersion. A defect's absorption can pull a cell's index below √ε∞.", "check_against_measurements": {"summary": "Against measurements on deposited films, at their measured densities, this method's mean error, and its root-mean-square error in a change, were: Young's modulus 15% high and 31% (9 cases, and 4 with no value); index 31% high and 76% (10 cases, and 7 with no value); dielectric constant κ 4% low and 23% (13 cases, and 1 with no value). Over amorphous materials of all sorts, they were 1% high and 2% for 50 bond lengths, and 1% high and 13% for 53 coordination numbers. The index did no better than predicting no change. No formation energy or thermal conductivity was compared.", "properties": {"Young's modulus": {"bar": "missed, with an error in a change of 31%, against a bar of 22% and 143% for predicting no change", "least_change_taken_as_resolved": "37%"}, "dielectric constant κ": {"bar": "missed, with an error in a change of 23%, against a bar of 15% and 40% for predicting no change", "least_change_taken_as_resolved": "27%"}, "mean bond length": {"bar": "missed, with an error in a change of 2.7% among films, against a bar of 2% and 22% for predicting no change", "least_change_taken_as_resolved": "4%"}, "mean coordination number": {"bar": "missed, with an error in a change of 13% (15% among films), against a bar of 10% and 69% for predicting no change", "least_change_taken_as_resolved": "17%"}}, "failed": {"refractive index": "an error in a change of 76%, against a bar of 3.5% and 18% for predicting no change"}}, "caution": "Some of these results are doubtful; see the notes after them.", "atoms_in_the_cell": {"B": 46, "H": 24, "N": 26, "Si": 21}, "density_g_per_cm3": 2.018, "youngs_modulus_gpa": 118.897, "mean_coordination": 3.946, "mean_bond_length_angstrom": 1.768, "formation_energy_ev_per_atom": -0.361, "pressure_gpa": -0.703, "bulk_modulus_gpa": 92.668, "shear_modulus_gpa": 46.222, "hse06_gap_between_levels_at_gamma_ev": 0.74, "failures": ["It gave no response to a field. Its ε∞ was very uneven or far too large, as a level in the gap can make it, and is left out."], "structure_from_the_learned_potential": {"cubic_cell_side_angstrom": 10.668, "positions_angstrom": {"B": [[6.668, 9.334, 6.795], [1.925, 2.686, 7.781], [8.143, 2.77, 6.076], [8.966, 8.913, 10.665], [4.181, 8.516, 2.313], [6.473, 3.174, 5.77], [2.049, 7.444, 2.117], [5.039, 9.976, 6.942], [1.822, 0.147, 8.041], [7.56, 10.054, 5.543], [5.771, 10.154, 5.346], [1.716, 1.735, 9.977], [5.249, 8.006, 1.002], [5.607, 1.853, 4.921], [1.744, 0.847, 1.587], [8.405, 1.017, 5.588], [6.966, 0.567, 4.458], [5.313, 2.288, 6.72], [8.154, 6.133, 1.835], [2.223, 8.284, 8.276], [1.908, 7.078, 10.396], [6.982, 2.81, 7.393], [0.218, 7.425, 10.419], [7.876, 10.538, 7.343], [7.339, 2.217, 4.626], [6.85, 1.217, 8.235], [6.237, 10.274, 8.167], [1.196, 6.65, 6.386], [8.514, 7.208, 0.323], [5.715, 9.357, 1.97], [1.379, 9.238, 6.154], [9.366, 7.243, 5.968], [1.646, 4.161, 9.643], [8.288, 1.636, 7.347], [1.366, 1.249, 5.897], [4.224, 9.498, 0.912], [1.037, 3.244, 1.192], [9.0, 5.756, 8.0], [8.608, 0.538, 1.053], [2.534, 9.107, 1.864], [4.683, 5.866, 6.306], [1.47, 4.006, 5.707], [2.714, 4.998, 7.501], [5.089, 0.841, 7.799], [4.684, 0.771, 6.071], [0.76, 7.607, 4.412]], "H": [[1.35, 5.252, 9.989], [9.031, 3.558, 5.947], [6.994, 1.46, 9.396], [10.12, 10.322, 3.303], [6.112, 9.72, 9.206], [7.333, 10.121, 10.436], [5.238, 3.078, 9.705], [8.81, 9.999, 7.85], [4.141, 5.475, 5.305], [9.504, 0.849, 5.185], [9.27, 1.797, 8.005], [8.95, 8.504, 3.362], [0.24, 9.574, 10.169], [8.479, 7.386, 1.756], [6.953, 3.699, 8.175], [6.179, 4.279, 5.494], [9.716, 0.483, 1.494], [4.304, 1.084, 8.651], [4.447, 3.043, 7.023], [4.159, 9.188, 7.054], [6.265, 5.475, 0.063], [8.241, 5.308, 8.802], [10.077, 5.255, 7.872], [3.556, 0.779, 5.726]], "N": [[2.492, 6.616, 0.986], [1.187, 1.147, 4.516], [8.58, 6.818, 7.155], [0.439, 4.49, 1.651], [2.775, 7.316, 9.23], [1.34, 3.042, 10.467], [1.595, 2.66, 6.395], [1.364, 2.164, 2.072], [5.915, 6.547, 6.151], [1.439, 10.639, 6.678], [1.228, 6.883, 3.23], [8.298, 10.156, 0.058], [5.972, 7.083, 8.836], [2.218, 9.645, 8.799], [9.81, 6.474, 10.656], [0.036, 6.87, 5.511], [1.09, 8.99, 4.76], [3.991, 5.654, 7.562], [1.828, 1.497, 8.579], [1.731, 5.296, 6.464], [1.904, 10.345, 2.406], [2.298, 3.938, 8.407], [10.35, 8.766, 10.387], [1.348, 4.005, 4.263], [1.661, 8.0, 6.978], [1.95, 0.667, 0.197]], "Si": [[4.271, 2.271, 3.396], [1.899, 2.453, 3.663], [4.157, 6.155, 0.796], [8.171, 2.643, 0.839], [4.334, 6.469, 9.06], [2.669, 9.84, 10.442], [5.83, 2.745, 0.358], [6.568, 6.931, 10.494], [8.987, 5.3, 3.458], [8.326, 8.392, 4.707], [0.841, 10.338, 3.729], [5.194, 8.828, 3.931], [7.078, 0.124, 2.485], [4.854, 4.169, 1.961], [6.838, 7.401, 7.342], [4.974, 0.806, 1.545], [0.614, 5.197, 3.221], [6.622, 5.393, 2.851], [6.413, 6.975, 4.532], [7.934, 3.294, 3.079], [9.569, 4.961, 0.866]]}}, "structure_relaxed_by_dft": {"cubic_cell_side_angstrom": 10.668, "positions_angstrom": {"B": [[6.684, 9.378, 6.83], [1.894, 2.664, 7.785], [8.121, 2.791, 6.051], [8.97, 8.863, 10.658], [4.314, 8.485, 2.308], [6.451, 3.205, 5.747], [2.014, 7.433, 2.19], [5.056, 10.049, 6.957], [1.791, 0.133, 8.02], [7.562, 10.091, 5.55], [5.747, 10.266, 5.35], [1.688, 1.688, 9.97], [5.303, 8.003, 0.998], [5.589, 1.847, 4.899], [1.804, 0.798, 1.59], [8.396, 1.059, 5.585], [6.985, 0.577, 4.432], [5.24, 2.371, 6.643], [8.141, 6.129, 1.744], [2.231, 8.264, 8.258], [1.915, 7.076, 10.399], [6.898, 2.808, 7.387], [0.237, 7.409, 10.393], [7.901, 10.577, 7.332], [7.313, 2.232, 4.604], [6.942, 1.221, 8.279], [6.243, 10.329, 8.194], [1.176, 6.614, 6.408], [8.554, 7.153, 0.345], [5.887, 9.208, 2.022], [1.323, 9.214, 6.155], [9.333, 7.25, 6.022], [1.648, 4.112, 9.655], [8.297, 1.69, 7.34], [1.326, 1.227, 5.896], [4.23, 9.472, 0.918], [1.025, 3.18, 1.192], [8.974, 5.759, 8.062], [8.633, 0.532, 1.004], [2.642, 9.051, 2.108], [4.65, 5.887, 6.326], [1.455, 3.976, 5.718], [2.692, 4.979, 7.52], [5.164, 0.971, 7.816], [4.669, 0.828, 6.102], [0.674, 7.582, 4.435]], "H": [[1.393, 5.202, 10.032], [8.993, 3.604, 5.916], [7.16, 1.401, 9.438], [10.096, 10.309, 3.212], [6.063, 9.777, 9.236], [7.298, 10.046, 10.478], [5.279, 3.146, 9.692], [8.857, 10.033, 7.802], [4.095, 5.503, 5.326], [9.494, 0.892, 5.172], [9.283, 1.904, 7.985], [8.98, 8.433, 3.411], [0.207, 9.559, 10.077], [8.573, 7.382, 1.705], [6.866, 3.711, 8.16], [6.196, 4.319, 5.447], [9.753, 0.474, 1.423], [4.378, 1.228, 8.676], [4.334, 3.118, 6.835], [4.174, 9.257, 7.08], [6.259, 5.468, 0.057], [8.203, 5.284, 8.845], [10.059, 5.263, 7.934], [3.523, 0.816, 5.807]], "N": [[2.478, 6.644, 1.018], [1.173, 1.12, 4.51], [8.558, 6.835, 7.222], [0.426, 4.431, 1.657], [2.774, 7.313, 9.235], [1.292, 2.987, 10.461], [1.571, 2.635, 6.394], [1.387, 2.105, 2.067], [5.882, 6.584, 6.168], [1.38, 10.61, 6.673], [1.164, 6.843, 3.258], [8.276, 10.092, 0.081], [5.975, 7.094, 8.85], [2.25, 9.64, 8.772], [9.849, 6.437, 10.627], [10.656, 6.837, 5.553], [1.007, 8.965, 4.761], [3.976, 5.635, 7.585], [1.794, 1.468, 8.572], [1.726, 5.269, 6.465], [1.957, 10.301, 2.439], [2.287, 3.906, 8.415], [10.355, 8.738, 10.356], [1.327, 3.971, 4.268], [1.648, 7.977, 6.978], [1.985, 0.614, 0.186]], "Si": [[4.271, 2.281, 3.386], [1.911, 2.417, 3.667], [4.152, 6.214, 0.818], [8.173, 2.636, 0.755], [4.336, 6.467, 9.064], [2.859, 9.916, 10.334], [5.848, 2.763, 0.34], [6.587, 6.922, 10.492], [8.959, 5.191, 3.344], [8.308, 8.4, 4.747], [0.803, 10.318, 3.714], [5.176, 8.94, 3.975], [7.087, 0.099, 2.446], [4.925, 4.171, 1.99], [6.833, 7.431, 7.357], [4.996, 0.824, 1.522], [0.603, 5.149, 3.23], [6.639, 5.521, 2.9], [6.352, 7.078, 4.562], [7.864, 3.248, 3.002], [9.61, 4.909, 0.782]]}}, "notes_on_the_results": {"known_limit": "A later test found that the cells of amorphous B₃₉N₂₂H₂₁Si₁₈ at 2.018 g/cm³ (a packing of 79) have partly unmixed. On average, N is 40% of the atoms in a cell's richer half and 4% in the other, where a random mix would give about 28% and 16%. The means over the cells may therefore depend on their size, and needn't be a uniform film's. "}, "run_times": ["melt and quenches on learned NEPs in LAMMPS, and an anneal on PET-MAD-S 1.6, 6 runs (115 to 119 atoms): 6,173 to 7,317 s each on 4 vCPUs (AMD EPYC).", "r²SCAN+rVV10 relaxation in VASP, 6 runs (115 to 119 atoms): 376 to 942 s each on 16 vCPUs (AMD EPYC, Intel Xeon).", "r²SCAN response to a field in VASP, with no result: 2,449 s on 16 vCPUs (AMD EPYC).", "r²SCAN+rVV10 elastic constants in VASP, 6 runs (115 to 119 atoms): 674 to 1,167 s each on 16 vCPUs (AMD EPYC, Intel Xeon).", "HSE06 levels in VASP, 4 runs (115 to 117 atoms): 80 to 113 s each on 16 vCPUs (AMD EPYC).", "r²SCAN optical spectrum in VASP, 4 runs (115 to 117 atoms): 232 to 474 s each on 16 vCPUs (AMD EPYC, Intel Xeon).", "r²SCAN response to a field in VASP, 3 runs (115 to 117 atoms): 1,289 to 1,446 s each on 16 vCPUs (AMD EPYC).", "r²SCAN+rVV10 force constants in VASP, 3 runs (115 to 117 atoms): 502 to 708 s each on 16 vCPUs (AMD EPYC, Intel Xeon)."]}